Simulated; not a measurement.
{"formula": "NiP2", "space_group": "C2/c", "property": "relaxed structure and ground state", "method": {"name": "LDA", "program": "dft", "in_general": "The crystal is relaxed with density functional theory in a plane-wave PAW code, using LDA, the local density approximation, with spin. DFT starts from a learned potential's guess (PET-MAD or PET-OMat) where that lies near the starting structure, and from the starting structure too where the guess goes far. A few collinear magnetic orders are tried wherever a moment survives, and the relaxation keeps the starting symmetry unless such an order lowers it. All this is at 0 K, for perfectly ordered crystals, without zero-point energy, spin–orbit coupling, a Hubbard U or long-range dispersion forces.", "caveats": ["Its PAW files were made for PBE, and in tests two programs' LDA formation energies typically differed by 0.01 eV per atom, and by 0.02 in oxides."]}, "structure": {"cell": {"a": 6.276, "b": 5.525, "c": 5.535, "beta": 119.67}, "sites": [["Ni", "4c", 0.25, 0.25, 0], ["P", "8f", 0.2012, 0.113, 0.3349]], "relaxed_in": "LDA", "starting_structure": "a measured one from the Crystallography Open Database", "before_relaxation": {"space_group": "C2/c", "cell": {"a": 6.352, "b": 5.604, "c": 5.621, "beta": 119.62}, "sites": [["Ni", "4c", 0.25, 0.25, 0], ["P", "8f", 0.1995, 0.1153, 0.3361]]}}, "values": {"volume_Å3_per_atom": 13.9, "density_g_per_cm3": 4.8, "formation_energy_eV_per_atom": -0.456, "band_gap_eV": 0.23, "least_direct_gap_eV": 0.24, "magnetic_order": "none"}, "measured": ["Measured at an unlisted temperature: a = 6.352 Å, b = 5.604 Å, c = 5.621 Å and β = 119.62° (Kristallografiya 45, 974, 2000; COD 1526196). The relaxed volume is 4.1% smaller. In the measured cell, the relaxed fractional coordinates put every atom within 0.02 Å of its measured place."], "notes_on_the_results": {"notes": ["Relaxed NiP₂: space group C2/c, 6 atoms in the primitive cell, 13.90 Å³ per atom, 4.80 g/cm³", "Neighbours: Ni has 4 P at 2.16 Å [NiP₄ square]. P has 2 Ni at 2.16 Å and 2 P at 2.21 and 2.22 Å. The shortest Ni–Ni distance is 2.98 Å.", "Formation energy: −0.456 eV per atom, from ferromagnetic fcc Ni (space group Fm-3m) and black P (space group Cmce; measured enthalpies start from red P or else from white P, which lies higher).", "Magnetism: no moments survive from a start with parallel spins.", "Band gap (LDA): 0.23 eV, indirect, from a point near k = (0.43, 0.29, −0.41) to a point near k = (0.43, 0, −0.43). The least direct gap is 0.24 eV, at a point near k = (0.43, 0, −0.43). Here k is in the reciprocal axes of the conventional cell."]}, "run_times": {"this_calculation": ["LDA single point, 3 runs (6 atoms): from 6 s (120 k-points, spin-polarised) to 8 s (504 k-points) on 4 vCPUs (Intel Xeon), summing to 22 s.", "LDA relaxation (6 atoms, 216 k-points, 7 steps): 9 s on 4 vCPUs (Intel Xeon).", "LDA single point with band energies, 5 runs (6 atoms, 300 k-points): from 4 s (bands at 60 k-points) to 11 s (bands at 393 k-points) on 4 vCPUs (Intel Xeon), summing to 32 s.", "Together these used 4.2 vCPU-minutes."]}}